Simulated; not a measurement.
{"material": "amorphous LaScO₃ on GaN", "family": "amorphous insulators on GaN and silicon carbide", "design": {"channel": "GaN", "host": "La", "guest": "Sc", "share": 0.5, "nitrogen": 0}, "what": "band alignment of amorphous LaScO₃ on GaN(0001)", "method": "The line-up is the mean of 10 stacks in r²SCAN, and the insulator's edges are the median of 6 vibrating cells in dielectric-dependent PBE0. All were quenched with the learned potential PET-MAD. The channel's edges are HSE06's, with spin–orbit coupling. The code is our DFT code, but for the channel's lattice and spin–orbit shift and the permittivity, which are VASP's. The interfaces are abrupt, with no interlayer. A stack has a gap if r²SCAN gives it over 0.3 eV at its one k-point. The others are averaged in, and the barriers are unsound if they are the majority. The optical permittivity is from r²SCAN in VASP.", "check_against_measurements": {"summary": "Barriers for holes were compared with 18 photoemission values from three groups, mostly of simple oxides on GaN. A change of insulator within one group's values was 0.63 eV off, against 1.03 eV for predicting no change, but among the metal oxides alone it was hardly better than predicting no change. Barriers for electrons failed the same check (1.6 eV off, no better than no change), and oxynitrides, the interface's own dipole and the other properties are unchecked.", "properties": {"barrier for holes": {"bar": "missed, with an error in a change of 0.63 eV, where 0.5 was allowed and predicting no change gives 1.03", "least_change_taken_as_resolved": "0.65 eV"}}, "failed": {"barrier for electrons": "an error in a change of 1.63 eV, against a bar of 0.50 and 1.60 for predicting no change"}}, "known_limit": "Against 12 measured cases on GaN and SiC, ten of this method's conduction edges were within about 0.8 eV, as often high as low. MgO's was about 3 eV too low, and that of an oxide of Al and Ti 1.5 eV too high. So a change in the barrier for electrons between insulators was no better than predicting none.", "caveats": ["By our own rule, a cell is partly crystallised if its cations' strongest Bragg peak is over half a perfect crystal's. Glassy ones have 0.15 to 0.4 of it, and some lie between.", "The hybrid's gaps of these glasses can miss those of real films by about 2 eV either way. Silica's is 9.9 eV against a measured 8.9 (Afanas'ev and Stesmans, 2000), and MgO's barriers on GaN are 2.3 eV for holes and 0.1 for electrons, against a measured 1.2 and 2.8 (Supardan and colleagues, 2019)."], "against_photoemission": "This very pair wasn't compared. In the check's La₂O₃ on GaN, the barrier for holes is 0.97 eV below one group's measured value. This design may miss by another amount.", "percent_of_stacks_with_a_gap": 100.0, "channel_gap_ev": 3.154, "values": {"electron_barrier_ev": 1.68, "hole_barrier_ev": 0.62, "insulator_gap_ev": 5.455, "density_g_cm3": 5.05, "optical_permittivity": 4.164}, "standard_errors_of_sampling": {"electron_barrier_ev": 0.099, "hole_barrier_ev": 0.077, "insulator_gap_ev": 0.055, "density_g_cm3": 0.057, "optical_permittivity": 0.042}, "partly_crystallised_but_counted_with_the_rest": {"stacks": "0 of 10", "cells_of_the_glass": "0 of 6"}, "definitions": "The barrier for holes is the channel's valence edge less the insulator's, and that for electrons is the insulator's conduction edge less the channel's. By our own rule, the glass's valence edge passes over one filled level for every 20 anions, which in oxides usually puts it 0.2 to 0.7 eV under the highest, and with nitrogen can put it further. Its conduction edge passes over up to as many empty levels that are spread over fewer than ten atoms.", "run_times": ["r²SCAN and HSE06 on the channel's crystal in our DFT code (4 atoms): 11 s on 16 vCPUs (Intel Xeon).", "melt, quench and vibrations of the glass with PET-MAD, 6 runs (100 atoms): 2,043 to 2,118 s each on 4 vCPUs (AMD EPYC).", "r²SCAN relaxation of the glass in our DFT code, 6 runs (100 atoms): 109 to 695 s each on 16 vCPUs (AMD EPYC, Intel Xeon).", "levels of the glass in our DFT code, once with HSE06 and twice with dielectric-dependent PBE0, 6 runs (100 atoms): 292 to 590 s each on 16 vCPUs (AMD EPYC, Intel Xeon).", "melt and quench of the insulator on the channel with PET-MAD, 10 runs (282 atoms): 1,268 to 2,805 s each on 16 vCPUs (AMD EPYC).", "r²SCAN relaxation of the stack in our DFT code, 10 runs (372 atoms): 498 to 1,665 s each on 16 vCPUs (Intel Xeon)."]}